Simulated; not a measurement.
{"formula": "C11H16Cl2N2OPd", "space_group": "C2", "property": "band gap", "method": {"name": "HSE06, without phonons or spin–orbit coupling, but for the values that name the coupling", "program": "dft", "known_error": ""}, "notes": ["If this gap lies between the filled and the empty d levels of Pd, excitations within that shell can absorb light far below it.", "Coordinates of k are in the reciprocal axes of the conventional cell."], "values": {"band_gap_eV": 3.98, "gap_type": "indirect, but nearly direct", "valence_top_at": "Γ", "conduction_bottom_at": "zone-boundary point k = (0, 1, 0.5)", "least_direct_gap_eV": 3.99, "least_direct_gap_at": "zone-boundary point k = (0, 1, 0.5)", "band_gap_with_spin_orbit_eV": 3.95}, "structure": {"cell": {"a": 7.956, "b": 18.548, "c": 8.896, "beta": 100.46}, "sites": [["N", "4c", 0.1775, 0, 0.3365], ["N", "4c", 0.2368, 0.1407, 0.3858], ["H", "4c", -0.0186, 0.0501, 0.1765], ["H", "4c", 0.0424, 0.3427, 0.3759], ["H", "4c", 0.022, 0.339, 0.8235], ["H", "4c", 0.0127, 0.8837, 0.1776], ["H", "4c", 0.0583, 0.5307, 0.8417], ["H", "4c", 0.063, 0.4657, 0.6164], ["H", "4c", 0.0761, 0.9672, 0.3455], ["H", "4c", 0.0942, 0.2723, 0.7085], ["H", "4c", 0.1073, 0.7976, 0.1698], ["H", "4c", 0.1221, 0.4478, 0.9363], ["H", "4c", 0.1389, 0.8112, 0.6507], ["H", "4c", 0.1616, 0.8698, 0.0573], ["H", "4c", 0.1739, 0.7182, 0.4546], ["H", "4c", 0.1797, 0.153, 0.0039], ["H", "4c", 0.2116, 0.7773, 0.9274], ["H", "4c", 0.2409, 0.8642, 0.4068], ["Pd", "4c", 0.2261, 0.0591, 0.5332], ["C", "4c", 0.0648, 0.3297, 0.7149], ["C", "4c", 0.1212, 0.0481, 0.2021], ["C", "4c", 0.1311, 0.8556, 0.1684], ["C", "4c", 0.1544, 0.4877, 0.8564], ["C", "4c", 0.1771, 0.4557, 0.7022], ["C", "4c", 0.1853, 0.7578, 0.6857], ["C", "4c", 0.1938, 0.1225, 0.2373], ["C", "4c", 0.2049, 0.7074, 0.576], ["C", "4c", 0.2108, 0.1705, 0.1219], ["C", "4c", 0.2214, 0.3752, 0.7039], ["C", "4c", 0.2272, 0.7391, 0.8391], ["O", "4c", 0.1798, 0.0157, 0.0798], ["Cl", "4c", 0.2171, 0.956, 0.6779], ["Cl", "4c", 0.212, 0.6303, 0.2513]], "relaxed_in": "r²SCAN+rVV10", "starting_structure": "a measured one from the Crystallography Open Database"}, "ground_state": {"method": "r²SCAN+rVV10", "program": "dft", "energy_above_hull_meV_per_atom": 193, "band_gap_eV": 2.52, "magnetic_order": "none"}, "notes_on_the_results": {"notes": ["The gap with spin–orbit coupling is HSE06's, less the 0.03 eV that the coupling takes from the gap in r²SCAN on this structure.", "The remaining notes are on the crystal's structure and ground state.", "Its volume ends 6% smaller than in the measured structure from which it began. The calculation leaves out thermal and zero-point expansion."]}, "run_times": {"this_property": ["HSE06 single point with band energies (66 atoms, 20 k-points, bands at 4 k-points): 86 s on 32 vCPUs (Intel Xeon).", "r²SCAN single point, 2 runs (66 atoms): 25 s (20 k-points) and 46 s (60 k-points) on 16 vCPUs (Intel Xeon).", "r²SCAN single point with band energies, 2 runs (66 atoms, 20 k-points): 26 s (bands at 49 k-points) and 43 s (bands at 26 k-points) on 16 vCPUs.", "r²SCAN+SOC single point with band energies (66 atoms, 20 k-points, with a search for the band edges over many further k-points): 4.9 min on 16 vCPUs (Intel Xeon).", "Together these used 2.7 vCPU-hours.", "Of these, the runs added for a study of the band edges with spin–orbit coupling (methods run: r²SCAN, r²SCAN+SOC) used 1.9 vCPU-hours.", "A calculation may also rest on runs that weren't added for it."]}}